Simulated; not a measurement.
{"formula": "Li2CoSnS4", "space_group": "Pc", "property": "Bader charges", "method": {"name": "r²SCAN, with Bader's analysis of the density", "program": "our DFT code", "known_error": "In our tests on over 100 crystals, our DFT code's and VASP's mean charges of an element differed by 0.01 e in the median, and by about 0.3 e at most, in perchlorates, where our DFT code's match a calculation with all the electrons."}, "notes": ["A Bader charge is not an oxidation state: in a salt it's usually smaller, and in an alloy it also counts how the atoms share the space.", "Our own script averages the atoms' charges, and gives any maximum of the density on a bond between two like atoms of a non-metal or metalloid to those atoms.", "The values leave out spin–orbit coupling.", "The remaining notes are on the crystal's structure and ground state.", "r²SCAN can choose the wrong magnetic order, or give one to a crystal that really has none."], "caution": "The crystal's structure or ground state is in some doubt; see the notes after the results.", "structure": {"cell": {"a": 6.365, "b": 6.707, "c": 10.184, "beta": 128.68}, "sites": [["Li", "2a", 0, 0.1628, 0], ["Li", "2a", 0.2536, 0.3359, 0.753], ["Co", "2a", 0.5018, 0.1725, 0.5041], ["Sn", "2a", 0.7454, 0.3282, 0.2501], ["S", "2a", 0.1354, 0.1752, 0.4995], ["S", "2a", 0.3767, 0.3169, 0.2607], ["S", "2a", 0.6195, 0.1504, 0.0041], ["S", "2a", 0.8565, 0.3306, 0.7406]], "relaxed_in": "r²SCAN", "starting_structure": "a measured one from the Crystallography Open Database"}, "values": {"mean_charges_e": {"Li": 0.89, "Co": 0.97, "Sn": 1.6, "S": -1.08}, "mean_basin_volumes_Å3": {"Li": 3.7, "Co": 13.1, "Sn": 18.5, "S": 32.7}}, "ground_state": {"method": "r²SCAN", "program": "our DFT code", "energy_above_hull_meV_per_atom": 0, "magnetic_order": "antiferromagnetic"}, "notes_on_the_results": {"notes": ["The remaining notes are on the crystal's structure and ground state.", "Without a U, the gap in r²SCAN of a compound with moments on an open d shell can be several times too narrow."]}, "run_times": {"this_property": ["Our DFT code, r²SCAN single point with Bader charges (32 atoms, 64 k-points, spin-polarised): 1.7 min on 16 vCPUs (AMD EPYC)."]}}